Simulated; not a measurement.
{"formula": "Sr2Pd6AuSb", "space_group": "C2/m", "property": "orbital make-up of the electronic states", "method": {"name": "r²SCAN, with Löwdin's projections of the states", "program": "our DFT code", "known_error": "In our tests on 61 crystals, our DFT code and VASP agreed within 0.05 eV on a centre and 1 point on a share nine times in ten, but another choice of orbitals often changes a share by 10 to 60% of itself, and typically moves a centre by 0.1 eV, or by 0.3 for an early metal's d and 0.7 for a metal's p."}, "notes": ["Our DFT code projects the states on free atoms' orbitals, made orthogonal by Löwdin's method, and our own script averages over energy, so counts and shares are approximate.", "A shell's centre is the mean energy of the middle 80% of its filled states, over all its element's atoms, and its marks are the means around their 10% and 90% points. Its count includes its share of the bonds, so a formally empty shell has one too.", "Energies are from the Fermi level, and states are counted down to −12 eV, or −17 for Sb 5s and Sb 5p. A shell may have gaps between its marks, so its centre is a mean and needn't be a level. Weight in a distant band can pull a mark far out, and the centre too.", "Densities of states are of both spins, and are converged to about 5%, except beside narrow peaks and in dips. Those at the Fermi level are averaged over about 0.1 eV, so beside a steep edge they take in its tail.", "The rest of the states lies in shells that aren't named, such as most elements' outer s, or in no orbital, as between the atoms. Most metals' empty p shells aren't projected on, so their neighbours' counts and shares take in part of that weight.", "The empty d shell of Sr is projected on for the shares, and not for the counts.", "The d shell of Sr is wide enough to take in part of the neighbours' states, so its weight at the Fermi level can be too high.", "These states are calculated without spin–orbit coupling, which would split Au 5d and Sb 5p."], "structure": {"cell": {"a": 12.414, "b": 5.47, "c": 8.866, "beta": 133.33}, "sites": [["Sr", "4i", 0.4702, 0, 0.2027], ["Pd", "4i", 0.1656, 0, 0.4138], ["Pd", "8j", 0.2394, 0.2563, 0.7423], ["Au", "2a", 0, 0, 0], ["Sb", "2c", 0, 0, 0.5]], "relaxed_in": "r²SCAN", "starting_structure": "a calculated one from the Alexandria database"}, "values": {"filled_shells": {"Pd 4d": {"electrons_per_atom": 9.5, "centre_eV": -2.57, "lower_mark_eV": -4.4, "upper_mark_eV": -1.1}, "Au 5d": {"electrons_per_atom": 9.7, "centre_eV": -4.32, "lower_mark_eV": -5.4, "upper_mark_eV": -2.2}, "Sb 5s": {"electrons_per_atom": 1.6, "centre_eV": -10.21, "lower_mark_eV": -10.7, "upper_mark_eV": -4.1}, "Sb 5p": {"electrons_per_atom": 3.4, "centre_eV": -3.8, "lower_mark_eV": -5.8, "upper_mark_eV": -0.7}}, "states_at_the_fermi_level_per_eV_per_atom": 0.36, "mean_states_per_eV_per_atom_in_ranges_from_the_fermi_level": {"−1.5 to 0 eV": 0.83, "−0.3 to 0 eV": 0.42, "0 to 0.3 eV": 0.38, "0 to 1.5 eV": 0.35}, "shares_at_the_fermi_level_percent": {"Pd 4d": 41, "Sb 5p": 17, "Sr 4d": 9, "Au 5d": 2, "Sb 5s": 2, "the rest": 30}, "states_at_the_fermi_level_per_eV_per_atom_of_its_element": {"Sr 4d": 0.17, "Pd 4d": 0.24, "Au 5d": 0.074, "Sb 5s": 0.061, "Sb 5p": 0.61}}, "ground_state": {"method": "r²SCAN", "program": "our DFT code", "energy_above_hull_meV_per_atom": 87, "magnetic_order": "none"}, "notes_on_the_results": {"notes": ["Within 1.5 eV of the Fermi level the density of states, per eV and atom and averaged over about 0.1 eV, is highest (2.16) at the lower end of that range. Within 1.5 eV of the Fermi level it is lowest (0.26) at +1.10 eV."]}, "run_times": {"this_property": ["Our DFT code, r²SCAN single point with density of states, 2 runs (10 atoms, 8×8×8 k-mesh, 14×14×14 k-mesh for the density of states): 70 to 78 s each on 16 vCPUs (AMD EPYC).", "Of these, the runs added for the analysis of the shells (methods run: r²SCAN) used 19 vCPU-minutes.", "Of these, the runs added for the analysis of the Fermi level (methods run: r²SCAN) used 21 vCPU-minutes.", "A calculation may also rest on runs that weren't added for it."]}}